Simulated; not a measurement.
{"reaction": "Ir(EtCp)(C2H4)2 → Ir(C2H4)2 + EtCp", "what": "Loss of EtCp from (ethylcyclopentadienyl)bis(ethylene)iridium as a radical, in the gas", "ligands": {"EtCp": "ethylcyclopentadienyl", "C2H4": "ethylene"}, "about": "Each species is calculated as one uncharged molecule in vacuum, in its lowest form found, whatever its form in a real solid, liquid or vapour. Molecules are chosen to fill series, and some have never been made.", "series": ["Loss of X from Ir(C2H4)2X as a radical, in the gas"], "method": {"program": "The DFT code, in Gaussian basis sets, with all electrons and scalar relativity (X2C).", "structures": "Shapes, conformers and spins were searched with the learned potential OrbMol-v2. The lowest few of each spin were then relaxed in PBE0-D3(BJ), which also gave the harmonic vibrations. That used x2c-TZVPPall on C and H, and the energies' basis on other atoms.", "energies": "Single points on those structures, each with a search for lower electronic states, in x2c-TZVPPall (quadruple zeta from K on) with added diffuse functions, and with no counterpoise correction. Open shells are unrestricted, and so is a singlet where that lowers it. Each species has the spin that is lowest in ωB97M-V, which is the main method. ωB97M(2) is a double hybrid. Its second-order term can fail badly for a partly filled d shell, above all in the first row.", "CCSD(T)": "On restricted Hartree–Fock orbitals, in x2c-TZVPPall, plus MP2's change on going to x2c-QZVPPall with added diffuse functions. Hf to Hg instead have cc-pwCVTZ-PP and cc-pwCVQZ-PP, with core potentials. The valence is correlated, with any shells just under it, and the rest is frozen. It isn't extrapolated to a complete basis.", "thermal_terms": "An ideal gas at 1 bar, of rigid rotors with PBE0-D3(BJ)'s unscaled harmonic vibrations. The entropy of modes under about 100 cm⁻¹ is damped by Grimme's formula. Only one conformer counts, so entropies and free energies of floppy molecules are rough. All the methods share these terms, and the spin–orbit shift.", "charges_and_bond_orders": "Intrinsic charges and spin populations come from the DFT code's own form of intrinsic atomic orbitals, and bond orders are Wiberg–Mayer indices in similar orbitals.", "spin_orbit_coupling": "Its shift is that of self-consistent two-component PBE0, in a triple-zeta basis with spin–orbit core potentials on heavy atoms. A light degenerate radical has its first-order lowering instead, and a free F, Cl or Br atom has its hydride's shift plus that lowering (an atom's from the DFT code's built-in PBE atom)."}, "check_against_measurements": "This reaction counts as unchecked, as the check had too few cases like it. On 30 measured transition metals' bond enthalpies (nearly all to F, Cl or methyl, and none of them to Zr or Hf), ωB97M-V is off by a mean of 18 kJ/mol (4.8%), and passes the marks that were set beforehand.", "check_of_the_search": "Of 139 random reactions that were searched again, with 2.5 times the effort and other random starts, 0 of 263 species and 2 of 32 saddles came out over 4 kJ/mol lower. The largest fall in a barrier was 41 kJ/mol (13%). The reaction enthalpies moved by a mean of 0.1 kJ/mol (0.04%). That leaves out 1 whose repeat hadn't ended.", "doubts": ["Some of these results are doubtful; see the notes after them."], "products_less_reactants": {"enthalpy_at_298_K_kJ_per_mol": {"ωB97M-V": 351.7, "PBE0-D3(BJ)": 350.4, "r²SCAN-D4": 331.7, "ωB97M(2)": 400.7, "CCSD(T)": 373.2}, "agreement": "The 5 values agree on its sign. They span 69 kJ/mol, or 20% of ωB97M-V's.", "its_parts_kJ_per_mol": {"ωB97M-V electronic energy": 393.7, "spin–orbit shift": -25.4, "PBE0-D3(BJ) zero-point energy": -20.3, "heating to 298 K": 3.7}, "PBE0-D3(BJ)_entropy_at_298_K_J_per_mol_K": 203, "ωB97M-V_Gibbs_energy_at_1_bar_kJ_per_mol": {"298 K": 291, "500 K": 249, "700 K": 206}, "D3(BJ)_dispersion's_part_of_PBE0's_value_kJ_per_mol": 31.5}, "the_broken_bond_in_PBE0-D3(BJ)": {"ligand": "EtCp", "binds": "by 5 of its 5 possible donor atoms", "distances_Å": {"Ir–C": [2.178, 2.21, 2.228, 2.251, 2.281]}, "sum_of_those_bonds'_orders": 1.27, "ligand's_intrinsic_charge_e": -0.32, "ligand's_Bader_charge_e": -0.19, "electronic_energy_to_part_the_unrelaxed_fragments_kJ_per_mol": 530, "their_relaxation_afterwards_kJ_per_mol": {"the rest": -117, "the ligand": -20}}, "ceilings_on_the_rate": {"method": "A rough ceiling, as no path was searched: the equilibrium constant, times the rate at which the two products would rejoin if every collision of hard spheres 5 Å across did so, and at most kT/h. A barrier to rejoining, a change of spin or the need to line up makes the real rate lower, perhaps by powers of ten. It's the forward rate alone, in the high-pressure limit, so a small molecule at a reactor's pressure can be far slower, and a surface far faster. The rates aren't checked against measurements, and an error of 10 kJ/mol changes one 8-fold at 300 °C. The methods share their entropies, whose error can be tenfold too, and isn't in the spread.", "200 °C": {"log10_of_the_rate_per_s": {"ωB97M-V": -18.4, "PBE0-D3(BJ)": -18.3, "r²SCAN-D4": -16.2, "ωB97M(2)": -23.8, "CCSD(T)": -20.8}, "spread_across_methods_in_powers_of_ten": 7.6, "in_ωB97M-V": {"set_by": "the products' parting", "ΔH_kJ_per_mol": 352, "log10_of_the_prefactor_of_exp(−ΔH/RT)_per_s": 20.4}}, "300 °C": {"log10_of_the_rate_per_s": {"ωB97M-V": -11.6, "PBE0-D3(BJ)": -11.5, "r²SCAN-D4": -9.8, "ωB97M(2)": -16.1, "CCSD(T)": -13.6}, "spread_across_methods_in_powers_of_ten": 6.3, "in_ωB97M-V": {"set_by": "the products' parting", "ΔH_kJ_per_mol": 351, "log10_of_the_prefactor_of_exp(−ΔH/RT)_per_s": 20.4}}, "400 °C": {"log10_of_the_rate_per_s": {"ωB97M-V": -6.9, "PBE0-D3(BJ)": -6.8, "r²SCAN-D4": -5.3, "ωB97M(2)": -10.7, "CCSD(T)": -8.5}, "spread_across_methods_in_powers_of_ten": 5.4, "in_ωB97M-V": {"set_by": "the products' parting", "ΔH_kJ_per_mol": 350, "log10_of_the_prefactor_of_exp(−ΔH/RT)_per_s": 20.3}}}, "species": [{"species": "Ir(EtCp)(C2H4)2", "name": "(ethylcyclopentadienyl)bis(ethylene)iridium", "formula": "C11H17Ir", "spin": "singlet", "spins_tried": ["singlet", "triplet"], "starts_relaxed": {"by the learned potential": 42, "by DFT, until clearly higher": 7}, "in_PBE0-D3(BJ)": {"bonds_to_the_centre": [{"ligand": "EtCp", "count": 1, "binds": "by 5 of its 5 possible donor atoms", "distances_Å": {"Ir–C": [2.178, 2.21, 2.228, 2.251, 2.281]}, "sum_of_those_bonds'_orders": 1.27, "ligand's_intrinsic_charge_e": -0.32}, {"ligand": "C2H4", "count": 2, "binds": "by 2 of its 2 possible donor atoms", "distances_Å": {"Ir–C": [2.099, 2.099]}, "sum_of_those_bonds'_orders": 1.19, "ligand's_intrinsic_charge_e": -0.27}], "angles_degrees": {"C2H4–Ir–C2H4": [94], "C2H4–Ir–EtCp": [133]}, "centre's_charge_e": {"intrinsic": 0.87, "Bader": 0.6}, "dipole_moment_D": 1.93, "highest_filled_level_eV": -5.84, "orbital_gap_eV": 5.65, "zero_point_energy_kJ_per_mol": 657.8, "entropy_at_298_K_J_per_mol_K": 480, "strongest_harmonic_infrared_bands_[cm⁻¹,km/mol]": [[1194, 28], [1212, 33], [3116, 90], [3125, 54], [3207, 64]], "atoms_Å": "Ir 0.000 0.000 0.000; C 0.041 2.206 -0.447; C -0.058 2.068 0.959; C -1.132 2.605 1.847; C -2.476 2.784 1.162; C 1.096 1.343 1.399; C 1.922 1.055 0.279; C 1.243 1.559 -0.877; H -0.671 2.700 -1.088; H -1.237 1.941 2.709; H -0.793 3.565 2.253; H -2.813 1.841 0.729; H -2.418 3.520 0.359; H -3.229 3.130 1.871; H 1.307 1.083 2.425; H 2.880 0.562 0.298; H 1.604 1.516 -1.893; C -0.917 -0.842 -1.690; C 0.359 -1.447 -1.478; H -1.814 -1.418 -1.488; H -1.040 -0.126 -2.496; H 1.189 -1.175 -2.121; H 0.412 -2.469 -1.121; C -1.569 -0.839 1.124; C -0.377 -1.603 1.305; H -1.897 -0.175 1.918; H -2.388 -1.255 0.548; H -0.310 -2.586 0.853; H 0.172 -1.523 2.237"}}, {"species": "Ir(C2H4)2", "name": "bis(ethylene)iridium", "formula": "C4H8Ir", "spin": "doublet", "⟨S²⟩_in_ωB97M-V": 0.757, "starts_relaxed": {"by the learned potential": 32, "by DFT, until clearly higher": 2}, "in_PBE0-D3(BJ)": {"bonds_to_the_centre": [{"ligand": "C2H4", "count": 2, "binds": "by 2 of its 2 possible donor atoms", "distances_Å": {"Ir–C": [2.107, 2.108]}, "sum_of_those_bonds'_orders": 1.17, "ligand's_intrinsic_charge_e": -0.2}], "angles_degrees": {"C2H4–Ir–C2H4": [180]}, "centre's_charge_e": {"intrinsic": 0.39, "Bader": 0.28}, "centre's_intrinsic_spin_population": 1.07, "dipole_moment_D": 0.01, "highest_filled_level_eV": -5.71, "orbital_gap_eV": 3.22, "zero_point_energy_kJ_per_mol": 280.6, "entropy_at_298_K_J_per_mol_K": 338, "strongest_harmonic_infrared_bands_[cm⁻¹,km/mol]": [[430, 32], [969, 14], [1255, 56], [1441, 12], [1532, 20]], "atoms_Å": "Ir 0.000 0.000 0.000; C -0.704 1.294 1.506; C 0.026 0.254 2.092; H -1.790 1.285 1.516; H -0.265 2.279 1.379; H -0.479 -0.583 2.565; H 1.046 0.413 2.430; C -0.250 -1.159 -1.742; C 0.920 -0.398 -1.855; H -0.205 -2.213 -1.486; H -1.159 -0.859 -2.254; H 0.939 0.506 -2.455; H 1.894 -0.849 -1.690"}}, {"species": "EtCp", "name": "ethylcyclopentadienyl radical", "formula": "C7H9", "smiles": "CCC1=CC=C[CH]1", "spin": "doublet", "⟨S²⟩_in_ωB97M-V": 0.765}], "notes_on_the_results": {"doubts": ["The reaction energy by ωB97M(2) lies 49 kJ/mol outside the range of ωB97M-V, PBE0-D3(BJ) and r²SCAN-D4. Either side may be wrong, as where one determinant describes a species badly."]}, "run_times": ["search over shapes, conformers and spins, with the learned potential OrbMol-v2, 3 runs (13 to 29 atoms): 31 to 335 s each on 4 vCPUs (AMD EPYC).", "PBE0-D3(BJ) relaxations and vibrations, in the DFT code (29 atoms): 721 s on 16 vCPUs (AMD EPYC).", "single points in four functionals, with PBE0's charges and bond orders, in the DFT code (29 atoms): 181 s on 16 vCPUs (AMD EPYC).", "PBE0-D3(BJ) relaxations and vibrations, in the DFT code, 2 runs (13 to 16 atoms): 40 to 296 s each on 8 vCPUs (AMD EPYC).", "single points in four functionals, with PBE0's charges and bond orders, in the DFT code, 2 runs (13 to 16 atoms): 56 to 236 s each on 8 vCPUs (AMD EPYC).", "PBE0 single points without and with spin–orbit coupling, in the DFT code (29 atoms): 30 s on 8 vCPUs (AMD EPYC).", "CCSD(T) in a triple-zeta basis, and MP2 in a quadruple-zeta one, in the DFT code (29 atoms): 75 s on one H200.", "PBE0 single points without and with spin–orbit coupling, in the DFT code, 2 runs (13 to 16 atoms): 52 to 65 s each on 4 vCPUs (AMD EPYC).", "CCSD(T) in a triple-zeta basis, and MP2 in a quadruple-zeta one, in the DFT code, 2 runs (13 to 16 atoms): 399 to 927 s each on 16 vCPUs (AMD EPYC).", "PBE0-D3(BJ) single points of the two unrelaxed fragments, in the DFT code (13 atoms): 12 s on 8 vCPUs (AMD EPYC)."]}